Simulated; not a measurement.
{"formula": "VHP2O7", "space_group": "P2_1", "property": "magnetic ground state among collinear orders", "method": {"name": "r²SCAN+U (U = 1 eV on V)", "program": "dft", "known_error": "On oxides and halides with a U in our tests, it told rightly whether a magnet has a net moment or is an antiferromagnet in 158 of 184, missed measured ordered moments by 0.3 μB on average, and gave an order to 10 of 11 that really have none. Its competing phases and elements may have used any of our builds. Put on one zero, their energies agreed within 0.13 meV per atom in nine of ten, but about one magnetic run in fifty ended in another state."}, "notes": ["The moments are spins alone, and a site's is that within a sphere whose radius is about 0.4 of its atom's shortest bond.", "In our tests on oxides, the gap in r²SCAN with a U missed measured ones by 0.5 eV on average, and was about as often too wide as too narrow."], "caution": "Some of these results are doubtful; see the notes after them.", "values": {"magnetic_order": "ferromagnetic", "kind_of_order_is_decided_in_this_method": false, "net_moment_μB_per_formula_unit": 2.0, "magnetisation_T": 0.18, "site_moments_μB": {"V": 1.51}, "list_of_orders": [{"order": "parallel spins", "energy_meV_per_magnetic_atom": 0}, {"order": "spins opposed in all of the V–V pairs at 4.91 Å, all at 5.09 Å and all at 7.13 Å", "energy_meV_per_magnetic_atom": 0.4}, {"order": "spins opposed in none of the V–V pairs at 4.91 Å, all at 5.09 Å and all at 7.13 Å", "energy_meV_per_magnetic_atom": 0.4}, {"order": "spins opposed in all of the V–V pairs at 4.91 Å, none at 5.09 Å and none at 7.13 Å", "energy_meV_per_magnetic_atom": 0.5}]}, "structure": {"cell": {"a": 4.914, "b": 7.801, "c": 7.253, "beta": 111.29}, "sites": [["V", "2a", 0.042, 0, 0.2343], ["H", "2a", 0.2237, 0.1853, 0.9221], ["P", "2a", 0.3638, 0.8197, 0.9583], ["P", "2a", 0.3597, 0.7108, 0.5785], ["O", "2a", 0.2219, 0.6521, 0.9723], ["O", "2a", 0.1867, 0.5563, 0.5932], ["O", "2a", 0.2472, 0.9743, 0.027], ["O", "2a", 0.2423, 0.8033, 0.3825], ["O", "2a", 0.3155, 0.1748, 0.3662], ["O", "2a", 0.2939, 0.3032, 0.9141], ["O", "2a", 0.3424, 0.8538, 0.7394]], "relaxed_in": "r²SCAN+U (U = 1 eV on V)", "starting_structure": "a calculated one from the Open Quantum Materials Database"}, "ground_state": {"method": "r²SCAN+U", "program": "dft", "energy_above_hull_meV_per_atom": 21}, "notes_on_the_results": {"notes": ["By their coarse meshes of k-points, the list's energies can be several meV off.", "The lowest orders that were compared lie within 1 meV per magnetic atom of each other, so in this method the crystal would order only below about 10 K, if at all, unless other pairs of spins couple more strongly.", "The crystal lies 21 meV per atom above another structure of this formula, one built by analogy with a form of FeHP₂O₇, in space group P2_1/c.", "The magnetic order is undecided, since the lowest states are too close to rank with confidence. One of them has opposed spins and no net moment, and the values are for another.", "This is the lowest state found from 13 collinear starts. The list's distances and energies, per V, are from rougher runs with fewer k-points, on the structure relaxed from parallel spins. With the full k-points, and relaxed only where that promised a gain, the best other state lies 0.4 meV per V higher. The gap depends on the order: in r²SCAN+U and on the same k-points, another state, with opposed spins and no net moment, has a gap that is 0.18 eV wider. The list leaves out further states, from +0.6 up.", "The electrons with a U may settle in several states, and this is the lowest that a search found in this cell."]}}